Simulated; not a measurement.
{"molecule": "TiCl(NMe2)2", "what": "The cross section and rate for the ionisation of chlorobis(dimethylamido)titanium by electrons, with its polarisability, in the gas", "formula": "C4H12ClN2Ti", "ligands": {"NMe2": "dimethylamido"}, "about": "Each species is calculated as one molecule in vacuum, in its lowest form found. Molecules are chosen to fill series, and some have never been made.", "series": ["The ions of MCl(NMe2)2, in the gas", "The ions of Ti(NMe2)2X, in the gas", "The ions of TiClX2, in the gas", "The ions of TiClₙ(NMe2)2, in the gas", "The ions of TiCl₃₋ₙ(NMe2)ₙ, in the gas", "The ions of TiCl(NMe2)ₙ, in the gas"], "method": {"structure": "The lowest form found of the neutral, a doublet, from starts that the learned potential OrbMol-v2 proposed. It was relaxed in ωB97X-D3(BJ), in PySCF.", "cross_section": "The binary-encounter-Bethe (BEB) model of Kim and Rudd (Phys. Rev. A 50, 3954), a formula with no fitted constant, on the binding and kinetic energies of Hartree–Fock orbitals from PySCF 2.15.1. Those are in def2-TZVP. The level with the largest share (83%) of the orbital that ωB97X-D3(BJ)'s ion lacks is moved to ωB97M-V's vertical ionisation energy, as is any that lies above that, and the others keep Hartree–Fock's energies, which are often too deep. The rates depend strongly on those levels, so they're rougher than the peak. It's the total over all the ions that a collision gives, but leaves out excitation followed by autoionisation. Orbitals of like energies are listed together. Atoms beyond Ne have that basis uncontracted, and SBKJC core potentials, after Huo and Kim (Chem. Phys. Lett. 319, 576). Ionisation from those cores is left out.", "on_G₀W₀'s_levels": "The same sum, on ωB97X-D3(BJ)'s orbitals in that basis, with their binding energies from PySCF's G₀W₀ (density-fitted, by analytic continuation), and with no level moved. Each estimates a band of the photoelectron spectrum, without spin–orbit coupling, though beyond about 20 eV a real band often breaks up into satellites. Levels that DFT puts deeper than 40 eV only keep DFT's energies, and are marked so. A level's make-up is Löwdin's, in the free atoms' orbitals. Each spin has levels of its own, which only roughly stand for the ion's multiplets.", "dipole_and_polarisability": "ωB97M-V without its VV10 term, in PySCF, with all electrons in x2c-TZVPPall and diffuse functions. The polarisability is the electronic part alone, from the dipole in small static fields."}, "checks_against_measurements": ["On 1 measured peak cross section of a transition metal's compound, BEB on Hartree–Fock's levels is off by 0.30 Å² (2.0%), but that is too few to judge. BEB on G₀W₀'s levels is off by 9.7%.", "The rates, and the cross sections away from the peak, aren't checked.", "On 23 measured first photoelectron bands of transition metals' compounds (mostly closed shells), G₀W₀ is off by a mean of 0.25 eV (2.6%) and at most 0.7 eV, which passes the limit of 5% that was set beforehand. Their deeper levels aren't checked.", "On 16 measured polarisabilities (of hydrides, halides, three metallocenes and OsO4), ωB97M-V is off by a mean of 0.31 Å³ (3.6%), which passes the limit of 6% that was set beforehand, as do its trends. It had no case like this one, so this counts as unchecked."], "vertical_ionisation_energy_eV": {"ωB97M-V": 6.86, "PBE0-D3(BJ)": 6.66, "r²SCAN-D4": 6.39, "B2GP-PLYP-D3(BJ)": 6.31}, "Hartree–Fock_orbitals_[binding_eV,kinetic_eV,electrons]": [[9.4, 39.4, 1], [9.6, 41.0, 2], [9.9, 41.5, 1], [11.0, 75.5, 1, "moved to the ionisation energy"], [11.8, 27.4, 2], [12.0, 22.3, 2], [12.7, 40.8, 4], [13.1, 27.9, 1], [13.7, 51.7, 1], [13.9, 33.7, 2], [14.2, 34.1, 2], [14.8, 27.4, 4], [16.4, 34.2, 4], [16.8, 26.7, 4], [16.9, 29.5, 2], [17.6, 29.0, 2], [22.5, 40.5, 4], [25.9, 36.8, 4], [28.2, 15.5, 2], [32.0, 47.4, 4], [48.5, 66.3, 1], [49.9, 64.8, 2], [51.7, 65.5, 3], [79.8, 37.2, 1], [81.7, 37.2, 1], [306.2, 436.0, 8], [422.6, 601.9, 4]], "BEB_cross_section_Å²": {"8 eV": 0.0967, "10 eV": 0.362, "12 eV": 1.05, "15 eV": 3.06, "20 eV": 7.69, "30 eV": 14.6, "50 eV": 20.4, "70 eV": 21.8, "100 eV": 21.3, "200 eV": 17.1, "500 eV": 10.1, "1000 eV": 6.14}, "its_peak": {"eV": 76, "Å²": 21.8}, "BEB_rate_coefficient_for_Maxwellian_electrons_m³_per_s": {"kT = 2 eV": {"value": 6.9e-16, "with_the_methods'_highest_and_lowest_ionisation_energies": [6.9e-16, 8.2e-16]}, "kT = 3 eV": {"value": 4.7e-15, "with_the_methods'_highest_and_lowest_ionisation_energies": [4.7e-15, 5.1e-15]}, "kT = 5 eV": {"value": 2.9e-14, "with_the_methods'_highest_and_lowest_ionisation_energies": [2.9e-14, 3e-14]}, "kT = 10 eV": {"value": 1.5e-13, "with_the_methods'_highest_and_lowest_ionisation_energies": [1.5e-13, 1.5e-13]}}, "on_G₀W₀'s_levels": {"G₀W₀_levels_[binding_eV,kinetic_eV,electrons,make-up]": [[7.1, 84.4, 1, "77% Ti 3d"], [8.6, 42.4, 2, "70% N 2p"], [8.9, 45.5, 2, "58% N 2p"], [10.8, 29.2, 2, "76% Cl 3p"], [11.1, 23.1, 2, "93% Cl 3p"], [11.6, 44.7, 4, "33% N 2p"], [12.0, 29.0, 1, "70% Cl 3p"], [12.0, 34.5, 1, "60% Cl 3p"], [13.1, 34.0, 2, "52% C 2p, 33% H 1s"], [13.4, 33.6, 2, "51% C 2p, 32% H 1s"], [14.0, 28.1, 4, "59% C 2p, 38% H 1s"], [15.3, 35.6, 4, "47% C 2p, 29% N 2p"], [15.6, 28.1, 6, "51% C 2p, 25% H 1s"], [16.2, 28.6, 2, "48% C 2p, 23% H 1s"], [20.1, 41.6, 4, "32% H 1s, 22% C 2s"], [23.0, 38.0, 4, "48% C 2s, 31% H 1s"], [23.4, 15.7, 2, "91% Cl 3s"], [27.3, 48.1, 4, "42% N 2s, 26% C 2s"], [42.9, 64.9, 2, "99% Ti 3p", "DFT's"], [44.0, 64.6, 4, "98% Ti 3p", "DFT's"], [68.9, 36.8, 2, "97% Ti 3s", "DFT's"], [280.3, 435.5, 8, "99% C 1s", "DFT's"], [391.8, 601.4, 4, "100% N 1s", "DFT's"]], "BEB_cross_section_Å²": {"8 eV": 0.0592, "10 eV": 0.571, "12 eV": 1.6, "15 eV": 4.3, "20 eV": 9.77, "30 eV": 17.5, "50 eV": 23.6, "70 eV": 24.9, "100 eV": 24.1, "200 eV": 19.1, "500 eV": 11.2, "1000 eV": 6.79}, "its_peak": {"eV": 73, "Å²": 24.9}, "BEB_rate_coefficient_for_Maxwellian_electrons_m³_per_s": {"kT = 2 eV": 9.3e-16, "kT = 3 eV": 6.3e-15, "kT = 5 eV": 3.7e-14, "kT = 10 eV": 1.8e-13}, "agreement": "Its first level, at 7.15 eV, is 4% above ωB97M-V's vertical ionisation energy. Its peak is 14% above that on Hartree–Fock's levels, and its rate at kT = 3 eV is 34% above theirs."}, "in_ωB97M-V": {"dipole_moment_D": 3.39, "mean_polarisability_Å³": 18.6}, "atoms_in_ωB97X-D3(BJ)_Å": "Ti 0.000 0.000 0.000; Cl -1.202 -1.121 1.558; C 0.317 2.402 1.610; N 0.452 1.810 0.289; C 0.907 2.750 -0.716; H 1.287 2.788 1.979; H -0.402 3.243 1.603; H -0.047 1.655 2.333; H 0.935 2.278 -1.710; H 0.229 3.622 -0.784; H 1.922 3.132 -0.490; C 1.604 -0.474 -2.466; N 0.528 -0.880 -1.584; C -0.119 -2.114 -1.997; H 2.109 0.425 -2.080; H 2.369 -1.268 -2.556; H 1.236 -0.247 -3.485; H 0.601 -2.953 -2.041; H -0.912 -2.391 -1.284; H -0.582 -2.012 -2.997", "run_times": ["ωB97X-D3(BJ) relaxations of a neutral species, with its vibrations, and its single points in four functionals and with spin–orbit coupling, and its ions at that structure, its Hartree–Fock orbitals and its dipole in small fields, in PySCF (20 atoms): 3,255 s on 8 vCPUs (AMD EPYC).", "ωB97X-D3(BJ) single points of a neutral and its cation, with the neutral's Hartree–Fock orbitals and G0W0 levels, in PySCF (20 atoms): 348 s on 8 vCPUs (Intel Xeon)."]}